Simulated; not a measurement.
{"material": "amorphous Zn₆₁Sn₃₂Al₇ oxide", "nominal_atomic_percent": {"Al": 2.97, "O": 57.54, "Sn": 13.59, "Zn": 25.9}, "how_its_cells_were_made": "The learned potential PET-MAD-S 1.6 cooled 6 melts of about 100 atoms (starting temperature 3300 to 3600 K) at 72 to 79 K/ps, with its pressure corrected to DFT's, to 45% of their starting temperature, and then to 300 K in a few ps. VASP, in r²SCAN+rVV10 without spin, then relaxed each glass's atoms and volume at 0 K. Springs kept the hot anions from pairing. So fast a quench leaves more disorder than a real glass has, and the composition may really crystallise or unmix.", "cell": "Number 4 of 6. One cell's values scatter about the glass's.", "atoms_in_the_cell": {"Al": 4, "O": 57, "Sn": 13, "Zn": 25}, "structure": {"method": "A learned potential's quench, last relaxed in r²SCAN+rVV10 by our DFT code.", "cubic_cell_side_angstrom": 10.641, "positions_angstrom": {"Al": [[7.52, 5.02, 3.55], [9.8, 2.97, 2.67], [9.35, 10.46, 1.66], [3.8, 4.23, 0.02]], "O": [[3.19, 4.58, 1.63], [2.47, 3.34, 7.54], [0.25, 7.37, 4.35], [4.98, 10.07, 10.63], [5.77, 5.06, 3.66], [3.04, 8.57, 2.48], [6.37, 10.13, 2.45], [2.08, 8.5, 10.11], [5.65, 2.48, 1.87], [10.51, 5.56, 9.54], [4.67, 7.53, 0.47], [6.49, 1.7, 10.1], [7.76, 6.46, 9.77], [6.51, 1.97, 4.53], [3.12, 0.72, 1.67], [3.81, 9.99, 7.81], [0.83, 2.26, 2.28], [7.46, 1.5, 7.0], [6.92, 4.35, 8.0], [8.06, 3.92, 2.29], [1.21, 4.7, 5.17], [1.08, 8.69, 6.4], [9.57, 0.38, 8.66], [6.4, 6.85, 5.93], [9.33, 6.02, 6.95], [3.04, 6.08, 3.84], [6.64, 9.77, 6.03], [9.28, 9.45, 3.14], [1.41, 10.42, 4.35], [7.98, 4.43, 5.16], [5.56, 4.56, 10.64], [8.57, 3.51, 10.03], [9.07, 8.55, 6.25], [3.53, 2.52, 10.15], [9.58, 0.35, 5.67], [7.25, 9.29, 8.58], [4.82, 1.92, 7.36], [4.35, 5.15, 6.15], [8.29, 6.65, 3.49], [0.32, 10.51, 0.89], [8.79, 1.48, 2.04], [0.77, 2.83, 9.93], [2.04, 0.45, 9.56], [3.14, 2.91, 4.02], [10.24, 8.3, 9.17], [8.28, 9.56, 0.6], [3.49, 7.87, 5.69], [2.91, 5.22, 9.51], [5.7, 7.81, 3.27], [1.9, 0.91, 6.66], [10.08, 3.63, 7.68], [4.88, 7.35, 8.45], [0.86, 7.22, 1.54], [9.95, 2.7, 4.51], [4.08, 0.13, 4.88], [10.55, 4.6, 2.6], [1.67, 6.2, 7.39]], "Sn": [[4.83, 6.64, 4.62], [7.04, 3.32, 0.64], [3.89, 8.78, 9.49], [8.39, 10.29, 7.17], [5.66, 0.82, 5.88], [8.71, 5.05, 8.67], [1.79, 6.64, 5.38], [10.39, 9.3, 4.83], [1.2, 4.41, 8.62], [3.04, 1.53, 8.23], [1.62, 1.57, 0.6], [4.84, 9.01, 1.89], [2.73, 9.78, 6.0]], "Zn": [[0.53, 1.49, 5.41], [6.97, 10.47, 10.18], [5.89, 6.41, 10.06], [10.02, 4.4, 5.77], [2.96, 3.76, 5.72], [1.56, 9.11, 1.44], [10.18, 6.43, 2.74], [8.46, 8.22, 9.86], [10.54, 7.47, 7.5], [6.34, 4.84, 6.29], [6.47, 2.54, 8.36], [2.72, 6.57, 1.95], [6.94, 1.25, 2.82], [0.45, 9.99, 9.39], [9.74, 2.2, 9.06], [6.09, 8.3, 7.23], [7.52, 8.55, 3.14], [8.32, 6.89, 5.52], [4.69, 1.31, 0.59], [1.69, 4.03, 3.08], [0.71, 7.08, 10.29], [8.24, 2.36, 5.37], [4.56, 3.73, 2.95], [2.8, 1.03, 3.54], [3.66, 5.94, 7.81]]}}, "density": {"method": "The volume that VASP's r²SCAN+rVV10 gave after the learned potential's quench.", "known_error": "It was 4% from the measured density (root mean square) in 45 oxide glasses and dense films.", "g_per_cm3": 5.78}, "thermal_conductivity": {"method": "Calculated by the harmonic theory of Allen and Feldman, in r²SCAN+rVV10 without spin, by our plane-wave PAW DFT code. That relaxed the cell's atoms again at its volume, to 0.003 eV/Å, and found its force constants by perturbation theory, at 500 eV and Γ. They were interpolated to 4×4×4 wavevectors, with the long-ranged forces of the Born charges. A mode's diffusivity sums its couplings to the others by the heat flux, and we gave that sum's delta function a Gaussian's standard deviation of 1 meV, which is four spacings of the lower half of the modes. The modes have Bose–Einstein statistics, and the structure is frozen at every temperature. Anharmonicity, the long free paths of sound waves, any electrons' heat and a film's interfaces are left out.", "known_error": "It usually reads low, and it failed its check on films. For about 55 bulk oxide glasses at room temperature, it gave a median 0.8 of the measured value, and 0.65 to 1.1 for eight in ten. About a quarter of those were measured as diffusivities, which we multiplied by our own heat capacities. For 19 oxide and nitride films the median was 0.8 too, but that range was 0.5 to 1.6, and it predicted the changes between one laboratory's films no better than assuming none. In–Zn and In–Ga–Zn oxides read 0.45 to 0.75, and no oxide of Hf or Zr could be checked. Other temperatures are nearly unchecked, and the cold values can be much lower still, as Si₃N₄'s was at 100 K.", "cautions": ["Some of these results are doubtful; see the notes after them."], "at_300_k_w_per_m_k": 0.803, "along_x_y_and_z_at_300_k_w_per_m_k": [0.843, 0.842, 0.724], "by_temperature_w_per_m_k": {"100 K": 0.449, "150 K": 0.593, "200 K": 0.69, "250 K": 0.757, "300 K": 0.803, "400 K": 0.859, "500 K": 0.89, "600 K": 0.909}, "notes_on_the_results": {"cautions": ["In this cell, the Bragg reflections are near or over our limit for a glass, so there may be some crystalline order."]}}, "dielectric_response": {"method": "Perturbation theory in r²SCAN+rVV10 by our DFT code, on a shifted 2×2×2 mesh, with the ions' part from the harmonic modes at Γ. One soft mode can dominate that part in a cell.", "known_error": "These weren't themselves checked against measurements. In 356 oxide cells both constants were a median 2% above those of a method in VASP, whose static constant erred by about 25% against measured oxides. That one was 1.6 to 1.8 times too high for five of nine films with much La or Zr, and only 0.4 to 0.6 of the four highest measured constants, those of Nb₂O₅, SrTa₂O₆, LaLuO₃ and a bismuth borate.", "electronic_dielectric_constant": 4.01, "static_dielectric_constant": 12.4, "mean_born_charges_e": {"Al": 2.87, "O": -2.03, "Sn": 3.88, "Zn": 2.15}}, "run_times": ["r²SCAN+rVV10 relaxation, perturbation theory with a field and Allen–Feldman sums in our DFT code (99 atoms): 713 s on 16 vCPUs (AMD EPYC)."]}